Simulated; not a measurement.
{"formula": "Mg4Se3S", "space_group": "R3m", "property": "band gap", "method": {"name": "HSE06, without phonons or spin–orbit coupling, but for the values that name the coupling", "program": "dft", "known_error": "In our tests on 150 semiconductors to which it gave 1 to 4 eV, HSE06 missed the measured gap by 0.3 eV on average, and was up to about 1 eV too narrow in ionic ones."}, "notes": ["The change that spin–orbit coupling makes to the gap is from HSE06 made self-consistent with it.", "In our tests on 16 gaps under 4 eV, HSE06 with the coupling was 0.2 eV narrower than measured on average, and it can be 1 eV narrower in an ionic crystal."], "caution": "The crystal's structure or ground state is in some doubt; see the notes after the results.", "structure": {"cell": {"a": 4.14, "c": 40.621}, "sites": [["Mg", "3a", 0, 0, 0], ["Mg", "3a", 0, 0, 0.2483], ["Mg", "3a", 0, 0, 0.4965], ["Mg", "3a", 0, 0, 0.7447], ["Se", "3a", 0, 0, 0.1851], ["Se", "3a", 0, 0, 0.4334], ["Se", "3a", 0, 0, 0.9368], ["S", "3a", 0, 0, 0.6845]], "relaxed_in": "r²SCAN+rVV10", "starting_structure": "a calculated one from the Materials Project"}, "values": {"band_gap_eV": 3.69, "gap_type": "direct", "valence_top_at": "Γ", "conduction_bottom_at": "Γ", "least_direct_gap_eV": 3.69, "band_gap_with_spin_orbit_eV": 3.55, "least_direct_gap_with_spin_orbit_eV": 3.55}, "ground_state": {"method": "r²SCAN+rVV10", "program": "dft", "energy_above_hull_meV_per_atom": 39, "band_gap_eV": 3.32, "magnetic_order": "none"}, "notes_on_the_results": {"notes": ["The remaining notes are on the crystal's structure and ground state.", "Another structure of this formula, one from Alexandria in space group Pmn2_1, lies 11 meV per atom below the crystal."]}, "run_times": {"this_property": ["HSE06 single point with band energies (8 atoms, 25 k-points, bands at 3 k-points): 28 s on 16 vCPUs (AMD EPYC).", "r²SCAN+SOC single point with band energies (8 atoms, 49 k-points, with a search for the band edges over many further k-points): 6 s on 16 vCPUs (AMD EPYC).", "HSE06+SOC single point (8 atoms, 25 k-points): 41 s on 16 vCPUs (AMD EPYC).", "r²SCAN single point, 2 runs (8 atoms): 7 s (64 k-points) and 10 s (196 k-points) on 4 vCPUs (AMD EPYC).", "r²SCAN single point with band energies, 2 runs (8 atoms, 64 k-points): 7 s (bands at 8 k-points) and 14 s (bands at 41 k-points) on 4 vCPUs (AMD EPYC).", "Together these used 23 vCPU-minutes."]}}